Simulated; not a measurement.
{"formula": "Ba3Pd8Bi", "space_group": "R3m", "property": "plasma frequency and Fermi velocity", "method": {"name": "r²SCAN", "program": "The DFT code and BoltzTraP2 26.3.1", "known_error": "In our tests on 28 metals, its plasma frequencies missed the measured ones by 13% in the median and were mostly too high, most of all in the magnets Fe and FeSn, at 1.7 and 2.6 times the measured."}, "notes": ["BoltzTraP2 interpolated the bands from 264 irreducible k-points. The sums over the Fermi surface are at 300 K, without spin–orbit coupling. The plasma frequency is Drude's, unscreened. All electrons are taken to have one mean free path λ, which isn't calculated. Correlations that make electrons heavier are left out."], "values": {"plasma_frequency_eV": 1.97, "rms_fermi_velocity_1e5_m_per_s": 2.3, "resistivity_times_mean_free_path_1e-16_ohm_m2": 32.5, "lowest_plasma_frequency_eV": 1.14, "highest_plasma_frequency_eV": 2.28, "resistivity_times_mean_free_path_along_best_axis_1e-16_ohm_m2": 25.3, "resistivity_times_mean_free_path_along_worst_axis_1e-16_ohm_m2": 75.5}, "structure": {"cell": {"a": 5.701, "c": 27.209}, "sites": [["Ba", "3a", 0, 0, 0], ["Ba", "3a", 0, 0, 0.1291], ["Ba", "3a", 0, 0, 0.5148], ["Pd", "3a", 0, 0, 0.3143], ["Pd", "3a", 0, 0, 0.8156], ["Pd", "9b", 0.165, 0.835, 0.3988], ["Pd", "9b", 0.1658, 0.8342, 0.9], ["Bi", "3a", 0, 0, 0.6466]], "relaxed_in": "r²SCAN", "starting_structure": "a calculated one from the Alexandria database"}, "ground_state": {"method": "r²SCAN", "program": "dft", "energy_above_hull_meV_per_atom": 82, "magnetic_order": "none"}, "notes_on_the_results": {"notes": ["The plasma frequency is 2.28 eV in the ab plane and 1.14 along c, with a root mean square of 1.97. On their own k-mesh, these sums have 0.60 states per eV and atom at the Fermi level.", "The resistivity times λ is 25.3 × 10⁻¹⁶ Ω m² in the ab plane and 75.5 along c, with a harmonic mean of 32.5."]}, "run_times": {"this_property": ["r²SCAN single point with band energies (12 atoms, 196 k-points, bands at 40 k-points): 38 s on 4 vCPUs (Intel Xeon).", "r²SCAN single point with band energies, 4 runs (12 atoms, 196 k-points): from 41 s (bands at 98 k-points) to 82 s (bands at 320 k-points) on 16 vCPUs (Intel Xeon), summing to 4.3 min.", "BoltzTraP2, band interpolation and Boltzmann transport, 3 runs (12 atoms, 7 bands): from 2 s (40 irreducible k-points) to 3 s (264 irreducible k-points) on 4 vCPUs (AMD EPYC), summing to 7 s.", "Together these used 72 vCPU-minutes."]}}